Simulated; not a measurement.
{"formula": "ZnCO3", "space_group": "R-3c", "property": "relaxed structure and ground state", "method": {"name": "HSEsol", "program": "dft", "in_general": "The crystal is relaxed with density functional theory in a plane-wave PAW code, using HSEsol, a hybrid of PBEsol with a quarter of exact exchange at short range, with spin. DFT starts from a learned potential's guess (PET-MAD or PET-OMat) where that lies near the starting structure, and from the starting structure too where the guess goes far. A few collinear magnetic orders are tried wherever a moment survives, and the relaxation keeps the starting symmetry unless such an order lowers it. All this is at 0 K, for perfectly ordered crystals, without zero-point energy, spin–orbit coupling, a Hubbard U or long-range dispersion forces. Here r²SCAN relaxes each crystal first and searches its magnetic orders. HSEsol then relaxes it again on a coarser k-mesh, and its energy is corrected to the usual mesh by the change that r²SCAN shows between the two. In HSE06, where we tested it, that leaves an error of about 2 meV per atom in an insulator, and up to 20 in a metal. Where both functionals give a crystal no moments and a gap of over 0.15 eV, and r²SCAN shows that the coarser mesh displaces its structure, that is corrected in the same way.", "caveats": ["HSEsol keeps HSE06's screening length, which HSE06's authors chose partly by its agreement with 13 solids' measured band gaps, and this crystal may have been among them."]}, "structure": {"cell": {"a": 4.619, "c": 14.838}, "sites": [["Zn", "6b", 0, 0, 0], ["C", "6a", 0, 0, 0.25], ["O", "18e", 0.2761, 0, 0.25]], "relaxed_in": "HSEsol", "starting_structure": "a measured one from the Crystallography Open Database", "before_relaxation": {"space_group": "R-3c", "cell": {"a": 4.653, "c": 15.025}, "sites": [["Zn", "6b", 0, 0, 0], ["C", "6a", 0, 0, 0.25], ["O", "18e", 0.2764, 0, 0.25]]}}, "values": {"volume_Å3_per_atom": 9.14, "density_g_per_cm3": 4.56, "formation_energy_eV_per_atom": -1.584, "band_gap_eV": 5.81, "least_direct_gap_eV": 6.84, "magnetic_order": "none"}, "measured": ["Measured at an unlisted temperature: a = 4.653 Å and c = 15.025 Å (American Mineralogist 46, 1283, 1961; COD 9000099). The relaxed volume is 2.7% smaller. In the measured cell, the relaxed fractional coordinates put every atom within 0.01 Å of its measured place."], "notes_on_the_results": {"notes": ["Relaxed ZnCO₃: space group R-3c, 10 atoms in the primitive cell, 9.14 Å³ per atom, 4.56 g/cm³", "Neighbours: Zn has 6 O at 2.09 Å [ZnO₆ octahedron]. C has 3 O at 1.28 Å. O has 1 C at 1.28 Å and 2 Zn at 2.09 Å. The shortest Zn–Zn distance is 3.64 Å.", "Formation energy: −1.584 eV per atom, from hcp Zn (space group P6_3/mmc), graphite (space group P6_3/mmc) and O₂ molecules.", "Magnetism: no moments.", "r²SCAN had relaxed the crystal to 9.34 Å³ per atom.", "Band gap (HSEsol): 5.81 eV, indirect, from the zone-boundary point k = (0, 0.5, 1) to a point near k = (0, 0, 1). The least direct gap is 6.84 eV, at a point near k = (0, 0, 0.66). On this structure r²SCAN's gap is 4.49 eV, and its least direct gap is 5.44 eV. Here k is in the reciprocal axes of the conventional cell."]}, "run_times": {"this_calculation": ["r²SCAN single point, 4 runs (10 atoms): from 4 s (100 k-points, spin-polarised) to 5 s (448 k-points) on 4 vCPUs (AMD EPYC), summing to 18 s.", "r²SCAN relaxation (10 atoms, 100 k-points, 4 steps): 5 s on 4 vCPUs (AMD EPYC).", "HSEsol relaxation (10 atoms, 50 k-points, 4 steps): 39 s on 16 vCPUs (Intel Xeon).", "r²SCAN single point with band energies, 3 runs (10 atoms, 100 k-points): from 3 s (bands at 12 k-points) to 5 s (bands at 40 k-points) on 4 vCPUs (AMD EPYC), summing to 13 s.", "HSEsol single point with band energies (10 atoms, 4×4×4 k-mesh, bands at 2 k-points): 8 s on 16 vCPUs (AMD EPYC).", "Together these used 15 vCPU-minutes."]}}